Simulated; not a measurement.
{"formula": "K2Na(CO3)(HCO3)·2H2O", "space_group": "Pnma", "property": "band gap", "method": {"name": "HSE06, without phonons or spin–orbit coupling, but for the values that name the coupling", "program": "dft"}, "values": {"band_gap_eV": 6.34, "gap_type": "direct", "valence_top_at": "Γ", "conduction_bottom_at": "Γ", "least_direct_gap_eV": 6.34, "band_gap_with_spin_orbit_eV": 6.34}, "structure": {"cell": {"a": 9.144, "b": 7.772, "c": 11.396}, "sites": [["K", "8d", 0.1984, 0.0115, 0.1174], ["Na", "4c", 0.4667, 0.25, 0.8376], ["H", "4c", 0.4983, 0.25, 0.5346], ["H", "8d", 0.0388, 0.622, 0.703], ["H", "8d", 0.0966, 0.113, 0.3804], ["C", "4c", 0.1668, 0.25, 0.8572], ["C", "4c", 0.3415, 0.25, 0.3748], ["O", "4c", 0.0202, 0.25, 0.8739], ["O", "4c", 0.2085, 0.25, 0.7517], ["O", "4c", 0.234, 0.25, 0.4476], ["O", "4c", 0.249, 0.25, 0.9458], ["O", "4c", 0.32, 0.25, 0.2633], ["O", "4c", 0.4751, 0.25, 0.4127], ["O", "8d", 0.0241, 0.0414, 0.34]], "relaxed_in": "r²SCAN+rVV10", "starting_structure": "a calculated one from the Materials Project"}, "ground_state": {"method": "r²SCAN+rVV10", "program": "dft", "energy_above_hull_meV_per_atom": 2, "band_gap_eV": 5.01, "magnetic_order": "none"}, "notes_on_the_results": {"notes": ["Spin–orbit coupling doesn't change the gap in r²SCAN on this structure, and so is taken not to change HSE06's."], "on_the_method": {"known_error": "In our tests on 19 crystals other than halides to which it gave over 6 eV, HSE06 missed the measured gap, mostly an edge of absorption, by 0.65 eV on average, and was usually too narrow."}}, "run_times": {"this_property": ["HSE06 single point with band energies (72 atoms, 8 k-points, bands at 4 k-points): 60 s on 32 vCPUs (AMD EPYC).", "r²SCAN single point, 2 runs (72 atoms): 12 s (18 k-points) and 25 s (54 k-points) on 16 vCPUs (AMD EPYC).", "r²SCAN single point with band energies, 2 runs (72 atoms, 18 k-points): 12 s (bands at 4 k-points) and 29 s (bands at 47 k-points) on 16 vCPUs (AMD EPYC).", "r²SCAN+SOC single point with band energies (72 atoms, 18 k-points, with a search for the band edges over many further k-points): 55 s on 16 vCPUs (AMD EPYC).", "Together these used 67 vCPU-minutes.", "Of these, the runs added for a study of the band edges with spin–orbit coupling (methods run: r²SCAN, r²SCAN+SOC) used 35 vCPU-minutes.", "A calculation may also rest on runs that weren't added for it."]}}